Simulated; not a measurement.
{"material": "amorphous Al₀.₈Lu₀.₂O₁.₅ on 4H-SiC", "family": "amorphous insulators on GaN and silicon carbide", "design": {"channel": "4H-SiC", "host": "Al", "guest": "Lu", "share": 0.2, "nitrogen": 0}, "what": "one periodic stack of amorphous Al₀.₈Lu₀.₂O₁.₅ and 4H-SiC(0001), with two interfaces", "formula": "Al35Lu9C120H24O78Si120", "method": "Quenched from the melt with the learned potential PET-MAD, and partly relaxed in r²SCAN with the channel's inner planes held. The barriers use this stack's line-up, HSE06 edges for the channel, and dielectric-dependent PBE0 edges for the vibrating glass. The channel is two mirrored halves, whose backs are capped with hydrogen and face each other across a gap.", "check_against_measurements": {"summary": "Barriers for holes were compared with 18 photoemission values from three groups, mostly of simple oxides on GaN. A change of insulator within one group's values was 0.63 eV off, against 1.03 eV for predicting no change, but among the metal oxides alone it was hardly better than predicting no change. Barriers for electrons failed the same check (1.6 eV off, no better than no change), and oxynitrides, the interface's own dipole and the other properties are unchecked.", "properties": {"barrier for holes": {"bar": "missed, with an error in a change of 0.63 eV, where 0.5 was allowed and predicting no change gives 1.03", "least_change_taken_as_resolved": "0.65 eV"}}, "failed": {"barrier for electrons": "an error in a change of 1.63 eV, against a bar of 0.50 and 1.60 for predicting no change"}}, "known_limit": "Against 12 measured cases on GaN and SiC, ten of this method's conduction edges were within about 0.8 eV, as often high as low. MgO's was about 3 eV too low, and that of an oxide of Al and Ti 1.5 eV too high. So a change in the barrier for electrons between insulators was no better than predicting none.", "caveats": ["By our own rule, a cell is partly crystallised if its cations' strongest Bragg peak is over half a perfect crystal's. Glassy ones have 0.15 to 0.4 of it, and some lie between.", "The hybrid's gaps of these glasses can miss those of real films by about 2 eV either way. Silica's is 9.9 eV against a measured 8.9 (Afanas'ev and Stesmans, 2000), and MgO's barriers on GaN are 2.3 eV for holes and 0.1 for electrons, against a measured 1.2 and 2.8 (Supardan and colleagues, 2019)."], "against_photoemission": "This very pair wasn't compared. In the check's Al₂O₃ on 4H-SiC, the insulator's conduction edge over the channel's valence edge is 0.82 eV below one group's measured value, and the barrier for holes is 0.71 eV above one group's measured value. This design may miss by another amount.", "quench_ps": 13.8, "partly_crystallised": false, "strongest_bragg_peak_of_the_cations": 0.182, "barriers_ev": {"electrons": 0.642, "holes": 3.116}, "r2scan_gap_at_one_k_point_ev": 2.688, "largest_force_left_ev_angstrom": 0.051, "structure_from_learned_potential": {"lattice_angstrom": [[9.228, 5.328, 0.0], [-9.228, 5.328, 0.0], [0.0, 0.0, 44.826]], "sites_fractional": [["Si", 0.9995, 0.501, 0.6128], ["Si", 0.1688, 0.8335, 0.6097], ["Si", 0.9968, 0.9996, 0.6103], ["Si", 0.1713, 0.3319, 0.6135], ["Si", 0.3323, 0.669, 0.612], ["Si", 0.3339, 0.166, 0.61], ["Si", 0.5024, 0.5008, 0.6103], ["Si", 0.6637, 0.8335, 0.6092], ["Si", 0.4965, 0.9985, 0.6118], ["Si", 0.6694, 0.3274, 0.6135], ["Si", 0.8363, 0.6676, 0.6119], ["Si", 0.8326, 0.1626, 0.6104], ["C", 0.1658, 0.6657, 0.5974], ["C", 0.3334, 0.9999, 0.5965], ["C", 0.1654, 0.1648, 0.5974], ["C", 0.3337, 0.5015, 0.5979], ["C", 0.4973, 0.8336, 0.5969], ["C", 0.5038, 0.3329, 0.5977], ["C", 0.669, 0.6676, 0.5974], ["C", 0.8328, 0.9985, 0.5961], ["C", 0.6656, 0.1629, 0.5975], ["C", 0.8317, 0.4979, 0.5985], ["C", 0.0017, 0.8349, 0.5971], ["C", 0.0021, 0.3331, 0.5992], ["Si", 0.1664, 0.6661, 0.5552], ["Si", 0.3335, 0.0, 0.5547], ["Si", 0.1662, 0.1664, 0.5552], ["Si", 0.3329, 0.5003, 0.5556], ["Si", 0.4991, 0.8335, 0.555], ["Si", 0.5014, 0.3334, 0.5554], ["Si", 0.6671, 0.6665, 0.5551], ["Si", 0.8334, 0.9999, 0.5544], ["Si", 0.6662, 0.166, 0.5553], ["Si", 0.8325, 0.4992, 0.5559], ["Si", 0.0004, 0.8337, 0.5549], ["Si", 0.0008, 0.3337, 0.556], ["C", 0.1667, 0.5, 0.5413], ["C", 0.3333, 0.8333, 0.5413], ["C", 0.1667, 1.0, 0.5413], ["C", 0.3333, 0.3333, 0.5413], ["C", 0.5, 0.6667, 0.5413], ["C", 0.5, 0.1667, 0.5413], ["C", 0.6667, 0.5, 0.5413], ["C", 0.8333, 0.8333, 0.5413], ["C", 0.6667, 1.0, 0.5413], ["C", 0.8333, 0.3333, 0.5413], ["C", 0.0, 0.6667, 0.5413], ["C", 0.0, 0.1667, 0.5413], ["Si", 0.1667, 0.5, 0.499], ["Si", 0.3333, 0.8333, 0.499], ["Si", 0.1667, 1.0, 0.499], ["Si", 0.3333, 0.3333, 0.499], ["Si", 0.5, 0.6667, 0.499], ["Si", 0.5, 0.1667, 0.499], ["Si", 0.6667, 0.5, 0.499], ["Si", 0.8333, 0.8333, 0.499], ["Si", 0.6667, 1.0, 0.499], ["Si", 0.8333, 0.3333, 0.499], ["Si", 0.0, 0.6667, 0.499], ["Si", 0.0, 0.1667, 0.499], ["C", 0.1667, 0.6667, 0.4849], ["C", 0.3333, 0.0, 0.4849], ["C", 0.1667, 0.1667, 0.4849], ["C", 0.3333, 0.5, 0.4849], ["C", 0.5, 0.8333, 0.4849], ["C", 0.5, 0.3333, 0.4849], ["C", 0.6667, 0.6667, 0.4849], ["C", 0.8333, 0.0, 0.4849], ["C", 0.6667, 0.1667, 0.4849], ["C", 0.8333, 0.5, 0.4849], ["C", 0.0, 0.8333, 0.4849], ["C", 0.0, 0.3333, 0.4849], ["Si", 0.1667, 0.6667, 0.4428], ["Si", 0.3333, 0.0, 0.4428], ["Si", 0.1667, 0.1667, 0.4428], ["Si", 0.3333, 0.5, 0.4428], ["Si", 0.5, 0.8333, 0.4428], ["Si", 0.5, 0.3333, 0.4428], ["Si", 0.6667, 0.6667, 0.4428], ["Si", 0.8333, 0.0, 0.4428], ["Si", 0.6667, 0.1667, 0.4428], ["Si", 0.8333, 0.5, 0.4428], ["Si", 0.0, 0.8333, 0.4428], ["Si", 0.0, 0.3333, 0.4428], ["C", 1.0, 0.5, 0.4289], ["C", 0.1667, 0.8333, 0.4289], ["C", 0.0, 0.0, 0.4289], ["C", 0.1667, 0.3333, 0.4289], ["C", 0.3333, 0.6667, 0.4289], ["C", 0.3333, 0.1667, 0.4289], ["C", 0.5, 0.5, 0.4289], ["C", 0.6667, 0.8333, 0.4289], ["C", 0.5, 1.0, 0.4289], ["C", 0.6667, 0.3333, 0.4289], ["C", 0.8333, 0.6667, 0.4289], ["C", 0.8333, 0.1667, 0.4289], ["Si", 1.0, 0.5, 0.3867], ["Si", 0.1667, 0.8333, 0.3867], ["Si", 0.0, 0.0, 0.3867], ["Si", 0.1667, 0.3333, 0.3867], ["Si", 0.3333, 0.6667, 0.3867], ["Si", 0.3333, 0.1667, 0.3867], ["Si", 0.5, 0.5, 0.3867], ["Si", 0.6667, 0.8333, 0.3867], ["Si", 0.5, 1.0, 0.3867], ["Si", 0.6667, 0.3333, 0.3867], ["Si", 0.8333, 0.6667, 0.3867], ["Si", 0.8333, 0.1667, 0.3867], ["C", 0.1667, 0.6667, 0.3726], ["C", 0.3333, 0.0, 0.3726], ["C", 0.1667, 0.1667, 0.3726], ["C", 0.3333, 0.5, 0.3726], ["C", 0.5, 0.8333, 0.3726], ["C", 0.5, 0.3333, 0.3726], ["C", 0.6667, 0.6667, 0.3726], ["C", 0.8333, 0.0, 0.3726], ["C", 0.6667, 0.1667, 0.3726], ["C", 0.8333, 0.5, 0.3726], ["C", 0.0, 0.8333, 0.3726], ["C", 0.0, 0.3333, 0.3726], ["H", 0.1667, 0.6667, 0.3487], ["H", 0.3333, 0.0, 0.3487], ["H", 0.1667, 0.1667, 0.3487], ["H", 0.3333, 0.5, 0.3487], ["H", 0.5, 0.8333, 0.3487], ["H", 0.5, 0.3333, 0.3487], ["H", 0.6667, 0.6667, 0.3487], ["H", 0.8333, 0.0, 0.3487], ["H", 0.6667, 0.1667, 0.3487], ["H", 0.8333, 0.5, 0.3487], ["H", 0.0, 0.8333, 0.3487], ["H", 0.0, 0.3333, 0.3487], ["Si", 0.9996, 0.5017, 0.0006], ["Si", 0.1694, 0.8441, 0.0011], ["Si", 0.9984, 0.0051, 0.9979], ["Si", 0.1685, 0.338, 0.9981], ["Si", 0.3304, 0.6704, 0.002], ["Si", 0.3381, 0.1756, 0.9985], ["Si", 0.5044, 0.5113, 0.9999], ["Si", 0.6683, 0.8413, 0.0007], ["Si", 0.5034, 0.0107, 0.9997], ["Si", 0.6705, 0.3429, 0.0002], ["Si", 0.8385, 0.676, 0.9996], ["Si", 0.8337, 0.1716, 0.0001], ["C", 0.1656, 0.6723, 0.0142], ["C", 0.3382, 0.0097, 0.014], ["C", 0.1691, 0.1716, 0.0119], ["C", 0.3341, 0.5039, 0.014], ["C", 0.4992, 0.8399, 0.0136], ["C", 0.5025, 0.3422, 0.0131], ["C", 0.67, 0.6745, 0.0141], ["C", 0.834, 0.0056, 0.014], ["C", 0.6688, 0.1743, 0.0142], ["C", 0.8355, 0.5067, 0.0139], ["C", 0.0021, 0.8415, 0.0141], ["C", 0.0023, 0.3354, 0.0139], ["Si", 0.1662, 0.6675, 0.0564], ["Si", 0.3344, 0.0021, 0.0562], ["Si", 0.1669, 0.1674, 0.0552], ["Si", 0.3332, 0.4999, 0.0562], ["Si", 0.4999, 0.8348, 0.0562], ["Si", 0.5002, 0.3348, 0.0559], ["Si", 0.6674, 0.6679, 0.0562], ["Si", 0.8338, 0.0009, 0.056], ["Si", 0.667, 0.1679, 0.0563], ["Si", 0.8336, 0.5011, 0.0561], ["Si", 0.0001, 0.835, 0.056], ["Si", 0.0006, 0.3332, 0.056], ["C", 0.1667, 0.5, 0.0701], ["C", 0.3333, 0.8333, 0.0701], ["C", 0.1667, 1.0, 0.0701], ["C", 0.3333, 0.3333, 0.0701], ["C", 0.5, 0.6667, 0.0701], ["C", 0.5, 0.1667, 0.0701], ["C", 0.6667, 0.5, 0.0701], ["C", 0.8333, 0.8333, 0.0701], ["C", 0.6667, 1.0, 0.0701], ["C", 0.8333, 0.3333, 0.0701], ["C", 0.0, 0.6667, 0.0701], ["C", 0.0, 0.1667, 0.0701], ["Si", 0.1667, 0.5, 0.1123], ["Si", 0.3333, 0.8333, 0.1123], ["Si", 0.1667, 1.0, 0.1123], ["Si", 0.3333, 0.3333, 0.1123], ["Si", 0.5, 0.6667, 0.1123], ["Si", 0.5, 0.1667, 0.1123], ["Si", 0.6667, 0.5, 0.1123], ["Si", 0.8333, 0.8333, 0.1123], ["Si", 0.6667, 1.0, 0.1123], ["Si", 0.8333, 0.3333, 0.1123], ["Si", 0.0, 0.6667, 0.1123], ["Si", 0.0, 0.1667, 0.1123], ["C", 0.1667, 0.6667, 0.1264], ["C", 0.3333, 0.0, 0.1264], ["C", 0.1667, 0.1667, 0.1264], ["C", 0.3333, 0.5, 0.1264], ["C", 0.5, 0.8333, 0.1264], ["C", 0.5, 0.3333, 0.1264], ["C", 0.6667, 0.6667, 0.1264], ["C", 0.8333, 0.0, 0.1264], ["C", 0.6667, 0.1667, 0.1264], ["C", 0.8333, 0.5, 0.1264], ["C", 0.0, 0.8333, 0.1264], ["C", 0.0, 0.3333, 0.1264], ["Si", 0.1667, 0.6667, 0.1685], ["Si", 0.3333, 0.0, 0.1685], ["Si", 0.1667, 0.1667, 0.1685], ["Si", 0.3333, 0.5, 0.1685], ["Si", 0.5, 0.8333, 0.1685], ["Si", 0.5, 0.3333, 0.1685], ["Si", 0.6667, 0.6667, 0.1685], ["Si", 0.8333, 0.0, 0.1685], ["Si", 0.6667, 0.1667, 0.1685], ["Si", 0.8333, 0.5, 0.1685], ["Si", 0.0, 0.8333, 0.1685], ["Si", 0.0, 0.3333, 0.1685], ["C", 1.0, 0.5, 0.1824], ["C", 0.1667, 0.8333, 0.1824], ["C", 0.0, 0.0, 0.1824], ["C", 0.1667, 0.3333, 0.1824], ["C", 0.3333, 0.6667, 0.1824], ["C", 0.3333, 0.1667, 0.1824], ["C", 0.5, 0.5, 0.1824], ["C", 0.6667, 0.8333, 0.1824], ["C", 0.5, 1.0, 0.1824], ["C", 0.6667, 0.3333, 0.1824], ["C", 0.8333, 0.6667, 0.1824], ["C", 0.8333, 0.1667, 0.1824], ["Si", 1.0, 0.5, 0.2247], ["Si", 0.1667, 0.8333, 0.2247], ["Si", 0.0, 0.0, 0.2247], ["Si", 0.1667, 0.3333, 0.2247], ["Si", 0.3333, 0.6667, 0.2247], ["Si", 0.3333, 0.1667, 0.2247], ["Si", 0.5, 0.5, 0.2247], ["Si", 0.6667, 0.8333, 0.2247], ["Si", 0.5, 1.0, 0.2247], ["Si", 0.6667, 0.3333, 0.2247], ["Si", 0.8333, 0.6667, 0.2247], ["Si", 0.8333, 0.1667, 0.2247], ["C", 0.1667, 0.6667, 0.2387], ["C", 0.3333, 0.0, 0.2387], ["C", 0.1667, 0.1667, 0.2387], ["C", 0.3333, 0.5, 0.2387], ["C", 0.5, 0.8333, 0.2387], ["C", 0.5, 0.3333, 0.2387], ["C", 0.6667, 0.6667, 0.2387], ["C", 0.8333, 0.0, 0.2387], ["C", 0.6667, 0.1667, 0.2387], ["C", 0.8333, 0.5, 0.2387], ["C", 0.0, 0.8333, 0.2387], ["C", 0.0, 0.3333, 0.2387], ["H", 0.1667, 0.6667, 0.2626], ["H", 0.3333, 0.0, 0.2626], ["H", 0.1667, 0.1667, 0.2626], ["H", 0.3333, 0.5, 0.2626], ["H", 0.5, 0.8333, 0.2626], ["H", 0.5, 0.3333, 0.2626], ["H", 0.6667, 0.6667, 0.2626], ["H", 0.8333, 0.0, 0.2626], ["H", 0.6667, 0.1667, 0.2626], ["H", 0.8333, 0.5, 0.2626], ["H", 0.0, 0.8333, 0.2626], ["H", 0.0, 0.3333, 0.2626], ["Al", 0.6824, 0.1909, 0.9423], ["Al", 0.1768, 0.7023, 0.7376], ["O", 0.0131, 0.9952, 0.8566], ["O", 0.5132, 0.0636, 0.7616], ["Al", 0.847, 0.8751, 0.8372], ["Al", 0.8051, 0.9531, 0.6696], ["O", 0.5663, 0.6366, 0.7847], ["O", 0.6953, 0.9276, 0.7621], ["O", 0.4648, 0.7122, 0.9118], ["Al", 0.3631, 0.9023, 0.7768], ["O", 0.1341, 0.6571, 0.9207], ["Al", 0.9608, 0.3951, 0.8432], ["O", 0.2571, 0.5088, 0.7989], ["O", 0.8152, 0.1665, 0.9634], ["O", 0.1375, 0.5209, 0.8544], ["O", 0.1944, 0.1607, 0.7242], ["O", 0.2596, 0.3208, 0.847], ["O", 0.3273, 0.6576, 0.9647], ["Al", 0.9844, 0.5335, 0.6864], ["O", 0.6891, 0.5322, 0.9146], ["Al", 0.7396, 0.7953, 0.7726], ["O", 0.7951, 0.7001, 0.7497], ["O", 0.7367, 0.1359, 0.9089], ["O", 0.024, 0.8683, 0.7012], ["O", 0.7041, 0.3701, 0.7647], ["O", 0.1558, 0.6793, 0.6987], ["O", 0.2012, 0.4049, 0.7454], ["O", 0.6246, 0.1711, 0.6991], ["O", 0.9469, 0.2336, 0.7662], ["Al", 0.3937, 0.0706, 0.9387], ["O", 0.9746, 0.9811, 0.6487], ["O", 0.8631, 0.6913, 0.6478], ["O", 0.9964, 0.5081, 0.6485], ["O", 0.3407, 0.7369, 0.7556], ["O", 0.8493, 0.7219, 0.8539], ["Al", 0.3327, 0.9767, 0.8457], ["O", 0.2055, 0.4756, 0.9106], ["O", 0.8693, 0.9053, 0.7994], ["O", 0.961, 0.4218, 0.8044], ["O", 0.7508, 0.8077, 0.91], ["Al", 0.5488, 0.3815, 0.9348], ["O", 0.489, 0.3128, 0.8033], ["Lu", 0.5024, 0.6692, 0.6784], ["Al", 0.497, 0.6913, 0.9485], ["O", 0.4588, 0.9283, 0.8613], ["O", 0.7386, 0.788, 0.6936], ["Al", 0.1409, 0.8155, 0.9294], ["O", 0.6682, 0.3404, 0.9631], ["O", 0.3578, 0.4573, 0.6966], ["Lu", 0.6474, 0.3729, 0.7186], ["O", 0.2971, 0.9456, 0.9117], ["Lu", 0.8032, 0.0902, 0.8004], ["Al", 0.7806, 0.2203, 0.6761], ["Al", 0.0773, 0.1842, 0.8639], ["O", 0.4717, 0.9967, 0.6485], ["O", 0.3534, 0.0086, 0.8067], ["Al", 0.2238, 0.3305, 0.9228], ["O", 0.0356, 0.5524, 0.7573], ["O", 0.4994, 0.4997, 0.6468], ["O", 0.1683, 0.8372, 0.6472], ["O", 0.8486, 0.6853, 0.9638], ["Al", 0.4687, 0.1434, 0.6724], ["O", 0.5465, 0.2159, 0.9181], ["O", 0.4282, 0.6471, 0.852], ["Al", 0.3289, 0.357, 0.7297], ["O", 0.9824, 0.0082, 0.9621], ["O", 0.1738, 0.3525, 0.961], ["Al", 0.3201, 0.8289, 0.674], ["Lu", 0.5599, 0.6033, 0.8893], ["O", 0.2106, 0.8789, 0.7494], ["O", 0.4049, 0.3832, 0.913], ["O", 0.9559, 0.2237, 0.8439], ["O", 0.7778, 0.5548, 0.8037], ["O", 0.4616, 0.2897, 0.6917], ["Al", 0.1537, 0.5302, 0.943], ["Al", 0.425, 0.3106, 0.8408], ["O", 0.8253, 0.1371, 0.6469], ["Al", 0.2692, 0.4925, 0.8379], ["Al", 0.3594, 0.3424, 0.6668], ["Al", 0.759, 0.5335, 0.8432], ["O", 0.3583, 0.1878, 0.9612], ["O", 0.3239, 0.9899, 0.6937], ["Al", 0.4115, 0.6627, 0.7827], ["O", 0.7062, 0.9116, 0.8416], ["O", 0.5121, 0.5308, 0.9626], ["Al", 0.8434, 0.7268, 0.7125], ["O", 0.1868, 0.8713, 0.9655], ["O", 0.6714, 0.2952, 0.65], ["Lu", 0.0133, 0.2267, 0.7226], ["O", 0.8104, 0.0696, 0.6992], ["O", 0.5143, 0.037, 0.9621], ["O", 0.9273, 0.3536, 0.6984], ["O", 0.3381, 0.6921, 0.6485], ["Al", 0.8196, 0.7054, 0.927], ["O", 0.8121, 0.4098, 0.8573], ["O", 0.8433, 0.563, 0.7024], ["Al", 0.1984, 0.9918, 0.7195], ["Al", 0.5207, 0.8337, 0.8395], ["Lu", 0.6299, 0.1765, 0.8727], ["Al", 0.0239, 0.8421, 0.8714], ["Al", 0.0907, 0.4202, 0.775], ["O", 0.0774, 0.1806, 0.9033], ["Al", 0.0171, 0.8449, 0.6618], ["O", 0.4174, 0.1596, 0.8575], ["O", 0.6594, 0.8412, 0.6455], ["O", 0.4473, 0.8187, 0.8039], ["Lu", 0.8552, 0.0275, 0.9283], ["Lu", 0.2821, 0.6983, 0.887], ["O", 0.1951, 0.3216, 0.649], ["Al", 0.8742, 0.4894, 0.7812], ["O", 0.1673, 0.8322, 0.8568], ["O", 0.577, 0.4727, 0.8526], ["O", 0.6522, 0.8395, 0.964], ["O", 0.005, 0.4915, 0.965], ["Al", 0.6023, 0.4746, 0.7801], ["O", 0.4978, 0.4139, 0.7464], ["O", 0.3443, 0.1755, 0.6464], ["O", 0.659, 0.159, 0.8188], ["Al", 0.5336, 0.171, 0.7946], ["O", 0.4594, 0.8263, 0.6977], ["O", 0.9938, 0.803, 0.9095], ["Lu", 0.6011, 0.9866, 0.7265]]}, "structure_after_r2scan": {"lattice_angstrom": [[9.228, 5.328, 0.0], [-9.228, 5.328, 0.0], [0.0, 0.0, 44.826]], "sites_fractional": [["Si", 0.9985, 0.498, 0.6125], ["Si", 0.1674, 0.8301, 0.6098], ["Si", 0.9952, 0.9961, 0.6104], ["Si", 0.1697, 0.3286, 0.6135], ["Si", 0.331, 0.6656, 0.6119], ["Si", 0.3323, 0.1623, 0.6097], ["Si", 0.5008, 0.4971, 0.6103], ["Si", 0.6618, 0.83, 0.6093], ["Si", 0.495, 0.9953, 0.6117], ["Si", 0.6688, 0.3247, 0.6133], ["Si", 0.8345, 0.664, 0.6117], ["Si", 0.8311, 0.1594, 0.6104], ["C", 0.1649, 0.663, 0.5973], ["C", 0.3319, 0.9967, 0.5964], ["C", 0.1639, 0.1617, 0.5975], ["C", 0.3325, 0.4985, 0.598], ["C", 0.4962, 0.8308, 0.5969], ["C", 0.5025, 0.3299, 0.5977], ["C", 0.6673, 0.6644, 0.5974], ["C", 0.8314, 0.9953, 0.5963], ["C", 0.6646, 0.1602, 0.5974], ["C", 0.8307, 0.4953, 0.5983], ["C", 0.0005, 0.8321, 0.5971], ["C", 0.0008, 0.3301, 0.5992], ["Si", 0.1664, 0.6657, 0.5552], ["Si", 0.3332, 0.9994, 0.5547], ["Si", 0.1657, 0.1657, 0.5552], ["Si", 0.3326, 0.4999, 0.5557], ["Si", 0.499, 0.8331, 0.555], ["Si", 0.5013, 0.3329, 0.5554], ["Si", 0.6668, 0.6659, 0.5552], ["Si", 0.8332, 0.9994, 0.5546], ["Si", 0.6659, 0.1655, 0.5553], ["Si", 0.8322, 0.4987, 0.5558], ["Si", 0.0003, 0.8334, 0.555], ["Si", 0.0007, 0.3331, 0.5561], ["C", 0.1667, 0.5, 0.5413], ["C", 0.3333, 0.8333, 0.5413], ["C", 0.1667, 1.0, 0.5413], ["C", 0.3333, 0.3333, 0.5413], ["C", 0.5, 0.6667, 0.5413], ["C", 0.5, 0.1667, 0.5413], ["C", 0.6667, 0.5, 0.5413], ["C", 0.8333, 0.8333, 0.5413], ["C", 0.6667, 1.0, 0.5413], ["C", 0.8333, 0.3333, 0.5413], ["C", 0.0, 0.6667, 0.5413], ["C", 0.0, 0.1667, 0.5413], ["Si", 0.1667, 0.5, 0.499], ["Si", 0.3333, 0.8333, 0.499], ["Si", 0.1667, 1.0, 0.499], ["Si", 0.3333, 0.3333, 0.499], ["Si", 0.5, 0.6667, 0.499], ["Si", 0.5, 0.1667, 0.499], ["Si", 0.6667, 0.5, 0.499], ["Si", 0.8333, 0.8333, 0.499], ["Si", 0.6667, 1.0, 0.499], ["Si", 0.8333, 0.3333, 0.499], ["Si", 0.0, 0.6667, 0.499], ["Si", 0.0, 0.1667, 0.499], ["C", 0.1667, 0.6667, 0.4849], ["C", 0.3333, 0.0, 0.4849], ["C", 0.1667, 0.1667, 0.4849], ["C", 0.3333, 0.5, 0.4849], ["C", 0.5, 0.8333, 0.4849], ["C", 0.5, 0.3333, 0.4849], ["C", 0.6667, 0.6667, 0.4849], ["C", 0.8333, 0.0, 0.4849], ["C", 0.6667, 0.1667, 0.4849], ["C", 0.8333, 0.5, 0.4849], ["C", 0.0, 0.8333, 0.4849], ["C", 0.0, 0.3333, 0.4849], ["Si", 0.1667, 0.6667, 0.4428], ["Si", 0.3333, 0.0, 0.4428], ["Si", 0.1667, 0.1667, 0.4428], ["Si", 0.3333, 0.5, 0.4428], ["Si", 0.5, 0.8333, 0.4428], ["Si", 0.5, 0.3333, 0.4428], ["Si", 0.6667, 0.6667, 0.4428], ["Si", 0.8333, 0.0, 0.4428], ["Si", 0.6667, 0.1667, 0.4428], ["Si", 0.8333, 0.5, 0.4428], ["Si", 0.0, 0.8333, 0.4428], ["Si", 0.0, 0.3333, 0.4428], ["C", 1.0, 0.5, 0.4289], ["C", 0.1667, 0.8333, 0.4289], ["C", 0.0, 0.0, 0.4289], ["C", 0.1667, 0.3333, 0.4289], ["C", 0.3333, 0.6667, 0.4289], ["C", 0.3333, 0.1667, 0.4289], ["C", 0.5, 0.5, 0.4289], ["C", 0.6667, 0.8333, 0.4289], ["C", 0.5, 1.0, 0.4289], ["C", 0.6667, 0.3333, 0.4289], ["C", 0.8333, 0.6667, 0.4289], ["C", 0.8333, 0.1667, 0.4289], ["Si", 1.0, 0.5, 0.3867], ["Si", 0.1667, 0.8333, 0.3867], ["Si", 0.0, 0.0, 0.3867], ["Si", 0.1667, 0.3333, 0.3867], ["Si", 0.3333, 0.6667, 0.3867], ["Si", 0.3333, 0.1667, 0.3867], ["Si", 0.5, 0.5, 0.3867], ["Si", 0.6667, 0.8333, 0.3867], ["Si", 0.5, 1.0, 0.3867], ["Si", 0.6667, 0.3333, 0.3867], ["Si", 0.8333, 0.6667, 0.3867], ["Si", 0.8333, 0.1667, 0.3867], ["C", 0.1667, 0.6667, 0.3726], ["C", 0.3333, 0.0, 0.3726], ["C", 0.1667, 0.1667, 0.3726], ["C", 0.3333, 0.5, 0.3726], ["C", 0.5, 0.8333, 0.3726], ["C", 0.5, 0.3333, 0.3726], ["C", 0.6667, 0.6667, 0.3726], ["C", 0.8333, 0.0, 0.3726], ["C", 0.6667, 0.1667, 0.3726], ["C", 0.8333, 0.5, 0.3726], ["C", 0.0, 0.8333, 0.3726], ["C", 0.0, 0.3333, 0.3726], ["H", 0.1667, 0.6667, 0.3487], ["H", 0.3333, 0.0, 0.3487], ["H", 0.1667, 0.1667, 0.3487], ["H", 0.3333, 0.5, 0.3487], ["H", 0.5, 0.8333, 0.3487], ["H", 0.5, 0.3333, 0.3487], ["H", 0.6667, 0.6667, 0.3487], ["H", 0.8333, 0.0, 0.3487], ["H", 0.6667, 0.1667, 0.3487], ["H", 0.8333, 0.5, 0.3487], ["H", 0.0, 0.8333, 0.3487], ["H", 0.0, 0.3333, 0.3487], ["Si", 0.9983, 0.4991, 0.0005], ["Si", 0.1695, 0.8417, 0.001], ["Si", 0.9974, 0.0016, 0.9983], ["Si", 0.1666, 0.3342, 0.9987], ["Si", 0.3311, 0.6664, 0.0019], ["Si", 0.3373, 0.1734, 0.9993], ["Si", 0.503, 0.5063, 0.0], ["Si", 0.6659, 0.8371, 0.0006], ["Si", 0.5, 0.0051, 0.0003], ["Si", 0.6684, 0.3376, 0.0001], ["Si", 0.8368, 0.6706, 0.0002], ["Si", 0.8311, 0.1679, 0.0002], ["C", 0.166, 0.6702, 0.0139], ["C", 0.3363, 0.0068, 0.0144], ["C", 0.1676, 0.1684, 0.0123], ["C", 0.3332, 0.5001, 0.0143], ["C", 0.4981, 0.8364, 0.0139], ["C", 0.5022, 0.3392, 0.0135], ["C", 0.6688, 0.6712, 0.014], ["C", 0.8323, 0.0022, 0.0139], ["C", 0.6664, 0.1699, 0.0143], ["C", 0.8337, 0.5021, 0.0141], ["C", 0.0013, 0.8378, 0.014], ["C", 0.0003, 0.3326, 0.014], ["Si", 0.1662, 0.6672, 0.0561], ["Si", 0.334, 0.0015, 0.0563], ["Si", 0.1667, 0.1668, 0.0553], ["Si", 0.333, 0.4992, 0.0562], ["Si", 0.4996, 0.8342, 0.0562], ["Si", 0.5003, 0.3345, 0.0559], ["Si", 0.6672, 0.6674, 0.0561], ["Si", 0.8333, 0.0002, 0.0559], ["Si", 0.6666, 0.1672, 0.0562], ["Si", 0.8332, 0.5, 0.0561], ["Si", 0.0001, 0.8343, 0.0559], ["Si", 0.0, 0.3325, 0.0559], ["C", 0.1667, 0.5, 0.0701], ["C", 0.3333, 0.8333, 0.0701], ["C", 0.1667, 1.0, 0.0701], ["C", 0.3333, 0.3333, 0.0701], ["C", 0.5, 0.6667, 0.0701], ["C", 0.5, 0.1667, 0.0701], ["C", 0.6667, 0.5, 0.0701], ["C", 0.8333, 0.8333, 0.0701], ["C", 0.6667, 1.0, 0.0701], ["C", 0.8333, 0.3333, 0.0701], ["C", 0.0, 0.6667, 0.0701], ["C", 0.0, 0.1667, 0.0701], ["Si", 0.1667, 0.5, 0.1123], ["Si", 0.3333, 0.8333, 0.1123], ["Si", 0.1667, 1.0, 0.1123], ["Si", 0.3333, 0.3333, 0.1123], ["Si", 0.5, 0.6667, 0.1123], ["Si", 0.5, 0.1667, 0.1123], ["Si", 0.6667, 0.5, 0.1123], ["Si", 0.8333, 0.8333, 0.1123], ["Si", 0.6667, 1.0, 0.1123], ["Si", 0.8333, 0.3333, 0.1123], ["Si", 0.0, 0.6667, 0.1123], ["Si", 0.0, 0.1667, 0.1123], ["C", 0.1667, 0.6667, 0.1264], ["C", 0.3333, 0.0, 0.1264], ["C", 0.1667, 0.1667, 0.1264], ["C", 0.3333, 0.5, 0.1264], ["C", 0.5, 0.8333, 0.1264], ["C", 0.5, 0.3333, 0.1264], ["C", 0.6667, 0.6667, 0.1264], ["C", 0.8333, 0.0, 0.1264], ["C", 0.6667, 0.1667, 0.1264], ["C", 0.8333, 0.5, 0.1264], ["C", 0.0, 0.8333, 0.1264], ["C", 0.0, 0.3333, 0.1264], ["Si", 0.1667, 0.6667, 0.1685], ["Si", 0.3333, 0.0, 0.1685], ["Si", 0.1667, 0.1667, 0.1685], ["Si", 0.3333, 0.5, 0.1685], ["Si", 0.5, 0.8333, 0.1685], ["Si", 0.5, 0.3333, 0.1685], ["Si", 0.6667, 0.6667, 0.1685], ["Si", 0.8333, 0.0, 0.1685], ["Si", 0.6667, 0.1667, 0.1685], ["Si", 0.8333, 0.5, 0.1685], ["Si", 0.0, 0.8333, 0.1685], ["Si", 0.0, 0.3333, 0.1685], ["C", 1.0, 0.5, 0.1824], ["C", 0.1667, 0.8333, 0.1824], ["C", 0.0, 0.0, 0.1824], ["C", 0.1667, 0.3333, 0.1824], ["C", 0.3333, 0.6667, 0.1824], ["C", 0.3333, 0.1667, 0.1824], ["C", 0.5, 0.5, 0.1824], ["C", 0.6667, 0.8333, 0.1824], ["C", 0.5, 1.0, 0.1824], ["C", 0.6667, 0.3333, 0.1824], ["C", 0.8333, 0.6667, 0.1824], ["C", 0.8333, 0.1667, 0.1824], ["Si", 1.0, 0.5, 0.2247], ["Si", 0.1667, 0.8333, 0.2247], ["Si", 0.0, 0.0, 0.2247], ["Si", 0.1667, 0.3333, 0.2247], ["Si", 0.3333, 0.6667, 0.2247], ["Si", 0.3333, 0.1667, 0.2247], ["Si", 0.5, 0.5, 0.2247], ["Si", 0.6667, 0.8333, 0.2247], ["Si", 0.5, 1.0, 0.2247], ["Si", 0.6667, 0.3333, 0.2247], ["Si", 0.8333, 0.6667, 0.2247], ["Si", 0.8333, 0.1667, 0.2247], ["C", 0.1667, 0.6667, 0.2387], ["C", 0.3333, 0.0, 0.2387], ["C", 0.1667, 0.1667, 0.2387], ["C", 0.3333, 0.5, 0.2387], ["C", 0.5, 0.8333, 0.2387], ["C", 0.5, 0.3333, 0.2387], ["C", 0.6667, 0.6667, 0.2387], ["C", 0.8333, 0.0, 0.2387], ["C", 0.6667, 0.1667, 0.2387], ["C", 0.8333, 0.5, 0.2387], ["C", 0.0, 0.8333, 0.2387], ["C", 0.0, 0.3333, 0.2387], ["H", 0.1667, 0.6667, 0.2626], ["H", 0.3333, 0.0, 0.2626], ["H", 0.1667, 0.1667, 0.2626], ["H", 0.3333, 0.5, 0.2626], ["H", 0.5, 0.8333, 0.2626], ["H", 0.5, 0.3333, 0.2626], ["H", 0.6667, 0.6667, 0.2626], ["H", 0.8333, 0.0, 0.2626], ["H", 0.6667, 0.1667, 0.2626], ["H", 0.8333, 0.5, 0.2626], ["H", 0.0, 0.8333, 0.2626], ["H", 0.0, 0.3333, 0.2626], ["Al", 0.6683, 0.1744, 0.9431], ["Al", 0.1678, 0.6782, 0.7381], ["O", 0.9974, 0.9524, 0.8578], ["O", 0.5064, 0.0342, 0.7641], ["Al", 0.8252, 0.8322, 0.8404], ["Al", 0.8005, 0.9407, 0.6697], ["O", 0.5539, 0.6026, 0.7844], ["O", 0.6862, 0.9032, 0.7604], ["O", 0.4476, 0.6781, 0.9106], ["Al", 0.3556, 0.8677, 0.7774], ["O", 0.1606, 0.6642, 0.9236], ["Al", 0.9299, 0.3399, 0.8422], ["O", 0.2389, 0.4712, 0.7984], ["O", 0.8075, 0.157, 0.9637], ["O", 0.1051, 0.4637, 0.8535], ["O", 0.1892, 0.1413, 0.7237], ["O", 0.2365, 0.2744, 0.846], ["O", 0.3311, 0.6488, 0.965], ["Al", 0.9779, 0.5234, 0.6856], ["O", 0.6696, 0.5056, 0.9144], ["Al", 0.722, 0.7685, 0.7734], ["O", 0.7983, 0.6943, 0.7504], ["O", 0.7171, 0.1066, 0.9104], ["O", 0.0199, 0.8559, 0.7012], ["O", 0.701, 0.3542, 0.7622], ["O", 0.1497, 0.6637, 0.6989], ["O", 0.1942, 0.3844, 0.7441], ["O", 0.6163, 0.1577, 0.6985], ["O", 0.9381, 0.2067, 0.7621], ["Al", 0.3733, 0.0541, 0.9402], ["O", 0.9714, 0.9739, 0.649], ["O", 0.8594, 0.6849, 0.6476], ["O", 0.996, 0.5043, 0.6481], ["O", 0.3263, 0.7039, 0.757], ["O", 0.8391, 0.6797, 0.8546], ["Al", 0.3158, 0.9348, 0.8477], ["O", 0.1732, 0.4453, 0.911], ["O", 0.8293, 0.8792, 0.8035], ["O", 0.935, 0.3689, 0.803], ["O", 0.7401, 0.782, 0.9133], ["Al", 0.5254, 0.3581, 0.9347], ["O", 0.4762, 0.2738, 0.8039], ["Lu", 0.4982, 0.6595, 0.6782], ["Al", 0.497, 0.6775, 0.9472], ["O", 0.4434, 0.8883, 0.8625], ["O", 0.7337, 0.7755, 0.6936], ["Al", 0.1341, 0.8059, 0.9297], ["O", 0.6614, 0.3279, 0.9631], ["O", 0.357, 0.4468, 0.697], ["Lu", 0.6449, 0.3629, 0.7174], ["O", 0.2661, 0.9557, 0.9108], ["Lu", 0.7956, 0.0718, 0.7967], ["Al", 0.7698, 0.2142, 0.6744], ["Al", 0.0569, 0.141, 0.864], ["O", 0.4692, 0.9907, 0.6484], ["O", 0.335, 0.961, 0.8083], ["Al", 0.203, 0.306, 0.9226], ["O", 0.0288, 0.5291, 0.7588], ["O", 0.4968, 0.4926, 0.6469], ["O", 0.1653, 0.8306, 0.6474], ["O", 0.8464, 0.6726, 0.9646], ["Al", 0.4571, 0.1284, 0.6727], ["O", 0.5325, 0.1946, 0.9186], ["O", 0.3927, 0.5969, 0.8517], ["Al", 0.324, 0.3369, 0.7291], ["O", 0.9826, 0.0033, 0.9625], ["O", 0.1696, 0.3466, 0.9616], ["Al", 0.3133, 0.8157, 0.6743], ["Lu", 0.5643, 0.5996, 0.8864], ["O", 0.2059, 0.8562, 0.7493], ["O", 0.3819, 0.3569, 0.913], ["O", 0.9299, 0.1697, 0.8424], ["O", 0.7634, 0.5166, 0.8046], ["O", 0.454, 0.2771, 0.6917], ["Al", 0.1551, 0.5197, 0.9448], ["Al", 0.4081, 0.2746, 0.8415], ["O", 0.8216, 0.1316, 0.6467], ["Al", 0.2414, 0.443, 0.8372], ["Al", 0.3566, 0.3341, 0.6665], ["Al", 0.7411, 0.4923, 0.844], ["O", 0.3596, 0.1873, 0.9622], ["O", 0.3176, 0.9752, 0.694], ["Al", 0.3975, 0.6257, 0.7833], ["O", 0.6627, 0.8061, 0.8536], ["O", 0.5095, 0.5205, 0.9627], ["Al", 0.8403, 0.7178, 0.7132], ["O", 0.193, 0.8748, 0.9651], ["O", 0.6732, 0.293, 0.6499], ["Lu", 0.0125, 0.2154, 0.7184], ["O", 0.8041, 0.0556, 0.6989], ["O", 0.5027, 0.0244, 0.9627], ["O", 0.9167, 0.3425, 0.6972], ["O", 0.3352, 0.6846, 0.6486], ["Al", 0.8043, 0.6723, 0.928], ["O", 0.7894, 0.3643, 0.8575], ["O", 0.8407, 0.5557, 0.7021], ["Al", 0.1924, 0.9723, 0.7203], ["Al", 0.5003, 0.7861, 0.8414], ["Lu", 0.6078, 0.14, 0.8748], ["Al", 0.011, 0.8003, 0.8723], ["Al", 0.0789, 0.3905, 0.7735], ["O", 0.0563, 0.1539, 0.9031], ["Al", 0.0129, 0.836, 0.6618], ["O", 0.4013, 0.1212, 0.8567], ["O", 0.6554, 0.8339, 0.6457], ["O", 0.4468, 0.7846, 0.8045], ["Lu", 0.8379, 0.0036, 0.9305], ["Lu", 0.2526, 0.6445, 0.8853], ["O", 0.1932, 0.3168, 0.6491], ["Al", 0.8633, 0.4586, 0.7813], ["O", 0.1533, 0.7844, 0.8585], ["O", 0.5596, 0.4374, 0.8527], ["O", 0.6463, 0.8321, 0.9639], ["O", 0.0038, 0.4891, 0.965], ["Al", 0.5897, 0.4356, 0.7806], ["O", 0.488, 0.3864, 0.7468], ["O", 0.3406, 0.1678, 0.6463], ["O", 0.6447, 0.1179, 0.8204], ["Al", 0.5102, 0.1243, 0.7986], ["O", 0.452, 0.8132, 0.6983], ["O", 0.9748, 0.7563, 0.9098], ["Lu", 0.5987, 0.975, 0.7261]]}, "definitions": "The barrier for holes is the channel's valence edge less the insulator's, and that for electrons is the insulator's conduction edge less the channel's. By our own rule, the glass's valence edge passes over one filled level for every 20 anions, which in oxides usually puts it 0.2 to 0.7 eV under the highest, and with nitrogen can put it further. Its conduction edge passes over up to as many empty levels that are spread over fewer than ten atoms.", "run_times": ["r²SCAN and HSE06 on the channel's crystal (8 atoms): 8 s on 16 vCPUs (Intel Xeon).", "melt, quench and vibrations of the glass with PET-MAD, 6 runs (115 atoms): 2,633 to 2,758 s each on 4 vCPUs (AMD EPYC).", "r²SCAN relaxation of the glass in the DFT code, 6 runs (115 atoms): 88 to 269 s each on 16 vCPUs (AMD EPYC).", "levels of the glass in the DFT code, once with HSE06 and twice with dielectric-dependent PBE0, 6 runs (115 atoms): 212 to 676 s each on 16 vCPUs (AMD EPYC, Intel Xeon).", "melt and quench of the insulator on the channel with PET-MAD, 10 runs (290 atoms): 1,516 to 2,910 s each on 16 vCPUs (AMD EPYC).", "r²SCAN relaxation of the stack in the DFT code, 10 runs (386 atoms): 184 to 541 s each on 16 vCPUs (Intel Xeon)."]}